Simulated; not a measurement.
{"formula": "Ba2Pt3AgGa4", "space_group": "P-4m2", "property": "relaxed structure and formation energy", "method": {"name": "r²SCAN", "program": "our DFT code", "known_error": "On alloys and other crystals with few anions or none in our tests, it missed measured formation enthalpies by 0.05 eV per atom and volumes by 1.5% on average. Its competing phases and elements may have used any of our builds. Put on one zero, their energies agreed within 0.13 meV per atom in nine of ten, but about one magnetic run in fifty ended in another state."}, "notes": ["A learned potential took the relaxation's first steps, and DFT finished it. No distortion of lower symmetry was looked for, except any that an order of spins or orbitals brings, so the crystal may be unstable against one.", "The values with spin–orbit coupling rest on a further run, with no atom moved. All the others leave it out. In our tests on six compounds, our DFT code and VASP differed by 0.01 eV per atom on average in the coupling's effect on the formation energy.", "The hull is built from a list of measured and predicted phases of these elements, in the same method. Most of those were relaxed by a learned potential and then loosely by DFT, which in a few left the potential's cell as it was.", "In our tests the cohesive energies of 22 transition metals missed by 0.4 eV per atom on average, and a compound carries its elements' errors in proportion.", "The states at the Fermi level are averaged over about 0.1 eV.", "A label such as Pt1 counts that element's sites, in the structure's order.", "The formation energy is relative to bcc Ba, fcc Pt, fcc Ag and α-Ga.", "Our list of phases has no other structure of this formula, so none was compared."], "structure": {"cell": {"a": 4.556, "c": 10.346}, "sites": [["Ba", "2g", 0, 0.5, 0.2504], ["Pt", "1a", 0, 0, 0], ["Pt", "2g", 0, 0.5, 0.6218], ["Ag", "1b", 0.5, 0.5, 0], ["Ga", "1c", 0.5, 0.5, 0.5], ["Ga", "1d", 0, 0, 0.5], ["Ga", "2g", 0, 0.5, 0.8766]], "relaxed_in": "r²SCAN", "before_relaxation": {"source": "a calculated one from the Alexandria database", "space_group": "P-4m2", "cell": {"a": 4.616, "c": 10.369}, "sites": [["Ba", "2g", 0, 0.5, 0.25], ["Pt", "1a", 0, 0, 0], ["Pt", "2g", 0, 0.5, 0.621], ["Ag", "1b", 0.5, 0.5, 0], ["Ga", "1c", 0.5, 0.5, 0.5], ["Ga", "1d", 0, 0, 0.5], ["Ga", "2g", 0, 0.5, 0.8755]]}}, "values": {"formation_energy_eV_per_atom": -0.739, "energy_above_hull_meV_per_atom": 39, "cohesive_energy_eV_per_atom": 4.27, "band_gap_eV": 0.0, "states_at_fermi_level_per_eV_per_atom": 0.55, "unenhanced_sommerfeld_coefficient_mJ_per_K2_per_mol_of_atoms": 1.3, "density_g_per_cm3": 9.64, "volume_Å3_per_atom": 21.48, "magnetic_order": "none", "formation_energy_with_spin_orbit_eV_per_atom": -0.721, "band_gap_with_spin_orbit_eV": 0.0, "states_at_fermi_level_with_spin_orbit_per_eV_per_atom": 0.56, "dimensions_of_bonding": 3, "is_polar": false, "nearest_neighbours_Å": {"Pt–Ga": 2.6, "Ag–Ga": 2.61, "Ba–Ga": 3.44}, "neighbours": {"Ba": "8 Ga (4 at 3.44 and 4 at 3.48 Å), 6 Pt (2 at 3.45 and 4 at 3.48 Å) and 2 Ag at 3.45 Å", "Pt1": "4 Ga at 2.61 Å, 4 Ag at 3.22 Å and 4 Ba at 3.45 Å [distorted cuboctahedron]", "Pt2": "5 Ga (4 at 2.60 and 1 at 2.64 Å) and 4 Ba at 3.48 Å", "Ag": "4 Ga at 2.61 Å, 4 Pt at 3.22 Å and 4 Ba at 3.45 Å", "Ga1 and Ga2": "4 Pt at 2.60 Å, 4 Ga at 3.22 Å and 4 Ba at 3.44 Å", "Ga3": "3 Pt (2 at 2.61 and 1 at 2.64 Å), 2 Ag at 2.61 Å and 4 Ba at 3.48 Å"}, "lowest_mixture_of_other_formulas": [{"formula": "BaPt2Ga2", "space_group": "P2_1/c", "share_of_atoms": 0.733, "formation_energy_eV_per_atom": -0.92, "structure_is_from": "the Materials Project"}, {"formula": "BaAgGa3", "space_group": "Cmcm", "share_of_atoms": 0.167, "formation_energy_eV_per_atom": -0.433, "structure_is_by_analogy": true}, {"formula": "BaAg5", "space_group": "P6/mmm", "share_of_atoms": 0.08, "formation_energy_eV_per_atom": -0.164, "structure_is_from": "the Materials Project"}, {"formula": "BaPtGa", "space_group": "P2_13", "share_of_atoms": 0.02, "formation_energy_eV_per_atom": -0.92, "structure_is_from": "OQMD"}], "energy_above_that_mixture_meV_per_atom": 39}, "notes_on_the_results": {"notes": ["No lower state came from starting with parallel spins."]}, "run_times": {"relaxation_and_ground_state": ["The learned potential PET-MAD, first guess at the structure, which DFT may not use (10 atoms): 16 s on 4 vCPUs (AMD EPYC).", "Our DFT code, r²SCAN single point, 5 runs (10 atoms): from 11 s (144 k-points, light settings) to 25 s (432 k-points) on 4 vCPUs (AMD EPYC), summing to 97 s.", "Our DFT code, r²SCAN relaxation (10 atoms, 192 k-points, 6 steps): 14 s on 16 vCPUs (AMD EPYC).", "Our DFT code, r²SCAN single point with band energies (10 atoms, 196 k-points, bands at 121 k-points): 21 s on 16 vCPUs (AMD EPYC).", "Our DFT code, r²SCAN single point with density of states (10 atoms, 147 k-points, 1,176-point k-mesh for the density of states): 21 s on 16 vCPUs (AMD EPYC).", "Our DFT code, r²SCAN+SOC single point with density of states (10 atoms, 147 k-points, 1,176-point k-mesh for the density of states): 68 s on 16 vCPUs (AMD EPYC).", "Together these used 41 vCPU-minutes."]}}